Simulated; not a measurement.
{"step": "SiClI2* → SiI2* + Cl*", "face": "MnP-type RhSi(011)", "about": "Part of a network of reactions for the thermal atomic layer deposition of RhSi on itself. The slab was cut from the crystal at rev-vdW-DF2's lattice (a = 5.570, b = 3.107, c = 6.393 Å), and is 7.0 Å thick, with its lowest 50% of atoms held and Si outermost. In rev-vdW-DF2 it had the lowest surface energy of 38 endings of 9 low-index faces that aren't polar, each in its smallest cell, at chemical potentials midway between those of the film's equilibria with its two neighbouring solids. In rev-vdW-DF2's tests of this slab with Cl, CO and an adatom, a finer k-mesh than the energies' moved an energy of adsorption by up to 0.02 eV (1.2%), and more held layers by 0.05 eV (3.8%), where the percentages are of those energies' mean size. The film is taken to be this form of the crystal, though it may grow in another, or be amorphous.", "method": "Plane-wave PAW DFT in our DFT code. rev-vdW-DF2 made the structures and vibrations, from starts that learned potentials proposed, and r²SCAN+rVV10, optB88-vdW and RPBE are single points on those structures. optB88-vdW is close kin to rev-vdW-DF2, so their agreement shows little, and RPBE has no dispersion, so it binds large fragments too weakly. A star marks what is adsorbed. Each fragment is alone in its cell on a clean face, where a film that grows is crowded and rough. Energies are electronic, with no zero-point energy unless they say so. The slab is Rh48Si48, with its lowest 48 atoms held, in a cell of 1.58 nm² by 22.5 Å, with a dipole correction. Its k-mesh is 2×2 shifted for structures and 2×2 shifted for energies, which are extrapolated from a Gaussian smearing of 0.2 eV. Each energy had a search for lower electronic states. rev-vdW-DF2's also tested for a magnet, and the other methods have spin only where it found one. Wavenumbers are with the slab held still, so by the reduced mass the stretch of a bond to one of its atoms is too low, by up to about half where that atom is much the lighter. Reactants and products are each at their lowest found, and apart, from runs that aren't among those timed here. Atoms count as bonded within 1.22 times the sum of their covalent radii plus 0.1 Å, and hollows of different stacking aren't told apart.", "search": "The learned potential PET-MAD began 18 scans and 40 guesses with the bonds half made, and refined the lowest, which it also tried at 24 other places. Another learned potential climbed from 32 copies of the lowest tops. DFT tried 2 of the lowest paths, and a lower one may exist. Moves between sites and conformers are taken to be faster than the step. One calculator jumped between all these structures, which is the likely cause of any warning on its trajectory's energy.", "known_errors": ["Against 15 barriers of small molecules on Ru, Rh, Ir and NiAl, derived from measurements (three are those of functionals that match molecular beams, one of them RPBE), the mean absolute error was 0.41 eV (46% of the mean size) in rev-vdW-DF2, 0.50 (55%) in r²SCAN+rVV10, 0.35 (39%) in optB88-vdW and 0.16 (18%) in RPBE. On average rev-vdW-DF2 put the 7 from the gas 0.56 eV (77%) too low, the 5 splittings on the surface 0.29 eV (31%) too low and the 3 recombinations 0.28 eV (22%) too high. In rev-vdW-DF2, 29 differences between them of over 0.2 eV (0.87 on average) were 58% off, and 86% had the right sign. So rev-vdW-DF2 missed our pass mark (0.2 eV and 25%, with differences under 50% off and 85% right in sign). RPBE met it. Trends between faces are barely tested. No measured case had a halogen, a precursor or a large ligand, or was on Mo or a silicide.", "A random 162 steps were searched again on PET-MAD alone, about three times as hard and from another seed. In rev-vdW-DF2 its top was over 0.1 eV lower (about 14% of a typical barrier) in 24, and that much higher in 11. Only 10 of the lower ones were converged saddles that lead to the products, and those were at most 0.5 eV lower.", "As a test of the program alone, VASP made r²SCAN+rVV10 single points on the same structures for 1099 steps of smaller fragments without spin. Its barriers differed from our DFT code's by a mean 0.004 eV (0.6% of their mean size), and by at most 0.03."], "outcome": "The top is a saddle that was converged on DFT's forces, with a negative curvature along its mode. DFT relaxations from its two sides gave the structures before and after it. Those could stop at 0.05 eV/Å, so either may be a shelf and no true minimum.", "rates": {"about": "By transition-state theory, at kT/h over the highest in free energy of the top and the two sides, with no tunnelling, diffusion or count of equivalent paths. Where two fragments meet, a constant is per site, and is to be multiplied by both coverages. The adsorbate's atoms vibrate harmonically on a rigid slab, with imaginary modes and those under 50 cm⁻¹ raised to that, which understates the entropy of what is loosely bound.", "°C": [200, 300, 400], "backward": {"rev-vdW-DF2_zero_point_change_to_the_top_eV": -0.01, "rev-vdW-DF2_prefactor_over_the_top_at_300_°C_per_s": "2.4e+12", "log10_rate_constant_per_s": {"rev-vdW-DF2": [4.1, 5.6, 6.6], "r²SCAN+rVV10": [3.1, 4.7, 5.9], "optB88-vdW": [4.3, 5.7, 6.7], "RPBE": [4.4, 5.8, 6.8], "range": [1.3, 1.1, 0.9], "range_without_RPBE": [1.2, 1.0, 0.8]}}}, "in_rev-vdW-DF2": {"apart": {"Cl*": "Cl to 1 Si", "SiI2*": "I to 1 Rh; Si to 2 Rh; I to 1 Si"}, "along_the_path": {"before": {"eV_against_the_top_on_the_structures_mesh": -0.01, "parting_Cl1–Si2_Å": 2.31, "bonded": "Cl to 1 Si; Si to 1 Rh; I to 1 Si"}, "top": {"eV_against_the_top_on_the_structures_mesh": 0.0, "parting_Cl1–Si2_Å": 2.5, "bonded": "Cl to 1 Si; Si to 1 Rh"}, "after": {"eV_against_the_top_on_the_structures_mesh": -0.89, "parting_Cl1–Si2_Å": 4.3, "bonded": "Cl to 1 Si; Si to 2 Rh; I to 1 Si"}}, "at_the_top": {"bonds_to_the_slab_Å": {"Cl1–Si(s)": [2.3], "Si2–Rh(s)": [2.26]}, "own_bonds_Å": {"Cl1–Si2": 2.5, "Si2–I3": 2.54, "Si2–I4": 2.56}, "bader_charge_e": -0.24, "bader_charges_e": {"Cl1": -0.67, "Si2": 1.15, "I3": -0.37, "I4": -0.34}, "work_function_eV": {"clean": 4.84, "with_it": 4.83}, "d_band_centre_of_the_bonded_atoms_when_clean_eV": -2.07, "largest_move_of_a_slab_atom_Å": 0.19, "wavenumbers_cm-1": "46i 14 25 33 53 65 93 106 130 252 309 389", "structure_Å": "Cl1 0.00 0.00 2.46; Si2 -1.14 2.06 1.63; I3 0.29 3.66 3.00; I4 -3.35 1.82 2.90; Si(s) 0.17 -0.23 0.18; Rh(s) -0.61 1.93 -0.56"}}, "notes": ["SiClI2* has no energy, as it relaxed to SiClI* + I*."], "run_times": ["a search for a fragment's poses with the learned potential PET-MAD (100 atoms): 477 s on 16 vCPUs (AMD EPYC).", "a search for a step's saddles with the learned potential PET-MAD (100 atoms): 1,930 s on 16 vCPUs (Intel Xeon).", "rev-vdW-DF2 search for a saddle and its ends in our DFT code, with the learned potential PET-MAD choosing the steps, 2 runs (100 atoms): 153 to 747 s each on 16 vCPUs (AMD EPYC).", "rev-vdW-DF2 relaxation of a slab in our DFT code (96 atoms): 34 s on 16 vCPUs (AMD EPYC).", "rev-vdW-DF2 single point on a slab in our DFT code, with a search for lower electronic states, 3 runs (96 to 100 atoms): 20 to 244 s each on 16 vCPUs (AMD EPYC).", "r²SCAN+rVV10 single point on a slab in our DFT code, with a search for lower electronic states, 2 runs (96 to 100 atoms): 98 to 385 s each on 16 vCPUs (AMD EPYC, Intel Xeon).", "optB88-vdW single point on a slab in our DFT code, with a search for lower electronic states, 2 runs (96 to 100 atoms): 34 to 67 s each on 16 vCPUs (AMD EPYC, Intel Xeon).", "RPBE single point on a slab in our DFT code, with a search for lower electronic states, 2 runs (96 to 100 atoms): 19 to 26 s each on 16 vCPUs (AMD EPYC).", "searches for saddles and their ends with a learned potential, and not DFT (100 atoms): 7 s on one shared H100.", "rev-vdW-DF2 force constants of an adsorbate by finite differences in our DFT code (100 atoms): 750 s on 16 vCPUs (AMD EPYC)."]}